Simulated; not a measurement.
{"series": "Ions by the loss of F from IrHFₙ, in the gas", "what_changes": "the number of F ligands, n", "about": "These values are gathered from the members' own records, and the series may have further members that aren't given here. A pair of members is compared in the methods that have both. The methods disagree on it if two put it in opposite orders, each by more than any stated margin, and it's otherwise too close to tell if one is within that margin. Signs are counted likewise. A percentage is null where the mean size is within the margin. Agreement between methods doesn't show that they're right.", "quantities": [{"quantity": "the threshold at 0 K of dissociative attachment, with the electron on what is lost, in eV", "methods_and_checks": ["A threshold is the least energy that an electron has to bring for the parts at rest, with no barrier or resonance calculated, and a negative one means that the step gives out energy. Single points in PySCF, in a triple-zeta basis with diffuse functions (quadruple zeta for CCSD(T)), on ωB97X-D3(BJ) structures, with a shared spin–orbit shift and, unless the value is vertical, zero-point energy. A member may never have been made. Each ion has the lowest form that any start reached. Other isomers weren't searched for, and may lie lower. Thresholds of attachment aren't checked against measurements."], "members": [{"member": "e⁻ + IrHF → IrH + F⁻", "note": "The quartet of IrHF lies too close to its doublet to be sure of its spin.", "ωB97M-V": 0.66, "PBE0-D3(BJ)": 0.62, "r²SCAN-D4": 0.78, "B2GP-PLYP-D3(BJ)": 0.51, "CCSD(T)": 0.56}, {"member": "e⁻ + IrHF2 → IrHF + F⁻", "note": "The quartet of IrHF lies too close to its doublet to be sure of its spin.", "ωB97M-V": 1.36, "PBE0-D3(BJ)": 1.51, "r²SCAN-D4": 1.77, "B2GP-PLYP-D3(BJ)": 1.37, "CCSD(T)": 1.42}, {"member": "e⁻ + IrHF3 → IrHF2 + F⁻", "ωB97M-V": -0.51, "PBE0-D3(BJ)": -0.42, "r²SCAN-D4": -0.26, "B2GP-PLYP-D3(BJ)": -0.58, "CCSD(T)": -0.61}], "agreement": {"margin": 0.05, "all methods": {"on_each_member's_sign": {"agree": 3, "disagree": 0}, "on_each_pair's_order": {"agree": 3, "disagree": 0}}, "PBE0-D3(BJ) against ωB97M-V": {"on_each_member's_sign": {"agree": 3, "disagree": 0}, "on_each_pair's_order": {"agree": 3, "disagree": 0}, "mean_difference": 0.0667, "mean_absolute_difference_as_percent_of_the_mean_size": 11.1, "mean_absolute_difference_in_changes_between_members_as_percent_of_their_mean_size": 10.2}, "r²SCAN-D4 against ωB97M-V": {"on_each_member's_sign": {"agree": 3, "disagree": 0}, "on_each_pair's_order": {"agree": 3, "disagree": 0}, "mean_difference": 0.26, "mean_absolute_difference_as_percent_of_the_mean_size": 30.8, "mean_absolute_difference_in_changes_between_members_as_percent_of_their_mean_size": 15.5}, "B2GP-PLYP-D3(BJ) against ωB97M-V": {"on_each_member's_sign": {"agree": 3, "disagree": 0}, "on_each_pair's_order": {"agree": 3, "disagree": 0}, "mean_difference": -0.07, "mean_absolute_difference_as_percent_of_the_mean_size": 9.1, "mean_absolute_difference_in_changes_between_members_as_percent_of_their_mean_size": 8.6}, "CCSD(T) against ωB97M-V": {"on_each_member's_sign": {"agree": 3, "disagree": 0}, "on_each_pair's_order": {"agree": 3, "disagree": 0}, "mean_difference": -0.0467, "mean_absolute_difference_as_percent_of_the_mean_size": 10.3, "mean_absolute_difference_in_changes_between_members_as_percent_of_their_mean_size": 8.6}}}, {"quantity": "the threshold at 0 K of dissociative ionisation, in eV", "methods_and_checks": ["A threshold is the least energy that an electron has to bring for the parts at rest, with no barrier or resonance calculated, and a negative one means that the step gives out energy. Single points in PySCF, in a triple-zeta basis with diffuse functions (quadruple zeta for CCSD(T)), on ωB97X-D3(BJ) structures, with a shared spin–orbit shift and, unless the value is vertical, zero-point energy. A member may never have been made. Each ion has the lowest form that any start reached. Other isomers weren't searched for, and may lie lower. The check that follows covers only the members that are marked as within it. On 16 measured thresholds of dissociative ionisation (of halomethanes, three hydrides and three carbonyls), ωB97M-V is off by a mean of 0.25 eV (2.1%), which passes the limit of 3% that was set beforehand, as do its trends."], "members": [{"member": "e⁻ + IrHF → IrH⁺ + F + 2 e⁻", "note": "The quartet of IrHF lies too close to its doublet to be sure of its spin.", "ωB97M-V": 12.8, "PBE0-D3(BJ)": 12.65, "r²SCAN-D4": 12.9, "B2GP-PLYP-D3(BJ)": 12.68, "CCSD(T)": 12.64}, {"member": "e⁻ + IrHF2 → IrHF⁺ + F + 2 e⁻", "ωB97M-V": 14.08, "PBE0-D3(BJ)": 14.06, "r²SCAN-D4": 14.36, "B2GP-PLYP-D3(BJ)": 14.14, "CCSD(T)": 14.16}, {"member": "e⁻ + IrHF3 → IrHF2⁺ + F + 2 e⁻", "ωB97M-V": 13.25, "PBE0-D3(BJ)": 13.09, "r²SCAN-D4": 13.22, "B2GP-PLYP-D3(BJ)": 13.18, "CCSD(T)": 13.19}], "agreement": {"margin": 0.05, "all methods": {"on_each_member's_sign": {"agree": 3, "disagree": 0}, "on_each_pair's_order": {"agree": 3, "disagree": 0}}, "PBE0-D3(BJ) against ωB97M-V": {"on_each_member's_sign": {"agree": 3, "disagree": 0}, "on_each_pair's_order": {"agree": 3, "disagree": 0}, "mean_difference": -0.11, "mean_absolute_difference_as_percent_of_the_mean_size": 0.8, "mean_absolute_difference_in_changes_between_members_as_percent_of_their_mean_size": 10.9}, "r²SCAN-D4 against ωB97M-V": {"on_each_member's_sign": {"agree": 3, "disagree": 0}, "on_each_pair's_order": {"agree": 3, "disagree": 0}, "mean_difference": 0.117, "mean_absolute_difference_as_percent_of_the_mean_size": 1.0, "mean_absolute_difference_in_changes_between_members_as_percent_of_their_mean_size": 24.2}, "B2GP-PLYP-D3(BJ) against ωB97M-V": {"on_each_member's_sign": {"agree": 3, "disagree": 0}, "on_each_pair's_order": {"agree": 3, "disagree": 0}, "mean_difference": -0.0433, "mean_absolute_difference_as_percent_of_the_mean_size": 0.6, "mean_absolute_difference_in_changes_between_members_as_percent_of_their_mean_size": 14.1}, "CCSD(T) against ωB97M-V": {"on_each_member's_sign": {"agree": 3, "disagree": 0}, "on_each_pair's_order": {"agree": 3, "disagree": 0}, "mean_difference": -0.0467, "mean_absolute_difference_as_percent_of_the_mean_size": 0.7, "mean_absolute_difference_in_changes_between_members_as_percent_of_their_mean_size": 18.8}}}, {"quantity": "the threshold at 0 K of dissociative attachment, with the electron on what remains, in eV", "methods_and_checks": ["A threshold is the least energy that an electron has to bring for the parts at rest, with no barrier or resonance calculated, and a negative one means that the step gives out energy. Single points in PySCF, in a triple-zeta basis with diffuse functions (quadruple zeta for CCSD(T)), on ωB97X-D3(BJ) structures, with a shared spin–orbit shift and, unless the value is vertical, zero-point energy. A member may never have been made. Each ion has the lowest form that any start reached. Other isomers weren't searched for, and may lie lower. Thresholds of attachment aren't checked against measurements."], "members": [{"member": "e⁻ + IrHF → IrH⁻ + F", "note": "ωB97M-V is 0.37 eV from CCSD(T) for this value, so the main value is unsure. The quartet of IrHF lies too close to its doublet to be sure of its spin. Its own record has more doubts.", "ωB97M-V": 2.86, "PBE0-D3(BJ)": 2.65, "r²SCAN-D4": 2.76, "B2GP-PLYP-D3(BJ)": 2.69, "CCSD(T)": 2.49}, {"member": "e⁻ + IrHF2 → IrHF⁻ + F", "ωB97M-V": 2.12, "PBE0-D3(BJ)": 2.22, "r²SCAN-D4": 2.46, "B2GP-PLYP-D3(BJ)": 2.1, "CCSD(T)": 2.12}, {"member": "e⁻ + IrHF3 → IrHF2⁻ + F", "ωB97M-V": 0.39, "PBE0-D3(BJ)": 0.49, "r²SCAN-D4": 0.83, "B2GP-PLYP-D3(BJ)": 0.34, "CCSD(T)": 0.29}], "agreement": {"margin": 0.05, "all methods": {"on_each_member's_sign": {"agree": 3, "disagree": 0}, "on_each_pair's_order": {"agree": 3, "disagree": 0}}, "PBE0-D3(BJ) against ωB97M-V": {"on_each_member's_sign": {"agree": 3, "disagree": 0}, "on_each_pair's_order": {"agree": 3, "disagree": 0}, "mean_difference": -0.00333, "mean_absolute_difference_as_percent_of_the_mean_size": 7.6, "mean_absolute_difference_in_changes_between_members_as_percent_of_their_mean_size": 12.6}, "r²SCAN-D4 against ωB97M-V": {"on_each_member's_sign": {"agree": 3, "disagree": 0}, "on_each_pair's_order": {"agree": 3, "disagree": 0}, "mean_difference": 0.227, "mean_absolute_difference_as_percent_of_the_mean_size": 16.4, "mean_absolute_difference_in_changes_between_members_as_percent_of_their_mean_size": 21.9}, "B2GP-PLYP-D3(BJ) against ωB97M-V": {"on_each_member's_sign": {"agree": 3, "disagree": 0}, "on_each_pair's_order": {"agree": 3, "disagree": 0}, "mean_difference": -0.08, "mean_absolute_difference_as_percent_of_the_mean_size": 4.5, "mean_absolute_difference_in_changes_between_members_as_percent_of_their_mean_size": 6.1}, "CCSD(T) against ωB97M-V": {"on_each_member's_sign": {"agree": 3, "disagree": 0}, "on_each_pair's_order": {"agree": 3, "disagree": 0}, "mean_difference": -0.157, "mean_absolute_difference_as_percent_of_the_mean_size": 8.8, "mean_absolute_difference_in_changes_between_members_as_percent_of_their_mean_size": 15.0}}}]}